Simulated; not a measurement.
{"property": "formation energy and charge levels of a defect in a 2D semiconductor or insulator", "host": "monolayer MoSSe (Janus 2H)", "formula": "MoSSe", "defect": "Nb on a site of Mo beside a vacancy on a site of S", "symbol": "Nb_Mo–v_S", "series": ["Atoms on a site of Mo, beside a vacancy on a site of S, in monolayer MoSSe, with what is put in changing", "Monolayers with Nb on the site of a cation beside a vacancy on the site of an anion, with the host changing"], "method": "Plane-wave PAW DFT in our DFT code, on a free-standing monolayer that repeats only in its plane, with no symmetry and no vibrations. r²SCAN+rVV10 made 64 rough relaxations in a cell of 48 sites at one k-point, from different sites, remade bonds, random moves and net spins, and from the lowest neutral shapes among 120 relaxations in a learned potential. The search had no starts from the learned potential PET-MAD. In 3,051 other cases its starts gave a neutral form over 0.1 eV (4% of a typical gap) below the other first starts' in 1.0%, and such a form of another defect in 2.4%. That test covered only neutral states. r²SCAN+rVV10 relaxed the lowest few at each charge in the main cell of 108 sites at Γ, and HSE06, which has no dispersion here, relaxed the lowest few of those, and each charge's shape at the next. r²SCAN+rVV10 also tried HSE06's lowest. rev-vdW-DF2 relaxed only r²SCAN+rVV10's lowest, or failing that HSE06's. Each of these three functionals has its own lattice, which is held. Forces were brought under 0.025 eV/Å. The charges from −2 to +2 were tried. The screened hybrid is a single point on HSE06's structure. It is r²SCAN with a share of exact exchange that follows the sheet's calculated screening, from 6% at short range to 100% at long range. Spin–orbit coupling is only in the values that name it, which are single points with any moment along the normal. Each listed charge's lowest state in the main cell was tested by our DFT code's search for lower electronic states. A charged cell is corrected to a lone defect by our own form of the dielectric-slab correction (after Komsa and others, Phys. Rev. X 4, 031044), with r²SCAN+rVV10's static polarisabilities and the far atoms' potentials.", "lab_check_and_known_error": "This kind missed its lab check for levels, sites and ionisation energies, and passed it for the type of doping. The levels were measured by tunnelling in Mo and W dichalcogenides on substrates, while these sheets are free, and are themselves uncertain by 0.1 to 0.35 eV. With spin–orbit shifts added, HSE06's one-electron levels missed 21 measured depths by 0.30 eV on average (14% of the gap, against a mark of 10%), mostly by being shallower, and ordered 87% of clearly different pairs rightly. Its charge transition levels missed 12 by 0.29 eV (15%), the screened hybrid's by 0.27 (14%), and both ordered only 55% rightly. HSE06 had the measured type of doping in 24 of 26 cases, and the site, shape or spin in 10 of 14, some of them measured on thicker crystals, and two hosts' ionisation energies missed by 3% on average. Before doubtful measurements were set aside those were 25 of 29, 10 of 15 and, for three hosts, 6%. No formation energy was checked against a measurement. In r²SCAN+rVV10, and mostly in Mo and W dichalcogenides, a cell about twice as large moved formation energies and levels by 0.02 eV on average (under 1% of the mean energy or gap), though a shallow carrier's can move by 0.2. In that functional VASP repeated 49 formation energies to 0.02 eV on average (0.7% of their mean size), and 99 levels to under 0.01 eV (0.3% of the gap). In 59 cases from across this kind, a search with three times the starts found an HSE06 state that was over 0.1 eV lower (4% of a typical gap) at 10 of 195 charges, by up to 0.85 eV, though at none in a Mo or W dichalcogenide.", "definitions": "A defect counts as named while its guests stay near their sites and no other atom leaves its own by most of a bond. Other defects of the same atoms, such as swaps, weren't searched in full. Charge transition levels are thermodynamic, between the lowest shapes and spins found at each charge, and include the weakly screened energy of charging a sheet in vacuum. Of the band gaps, only the screened hybrid's and G₀W₀'s have that energy too, so a level just beyond another method's edge (a negative depth) can be inside a free sheet's gap. The screened hybrid's depths can be a few tenths of an eV too large, as its gap is mostly wider than G₀W₀'s and lacks spin–orbit coupling. A substrate or a dielectric would narrow the gap, and make donors and acceptors shallower. A carrier spreads over the cell if its mean weight on the outer half of the atoms is over 60% of that on all. A charge that is only such a carrier isn't counted, and a method that doesn't hold a charge has no value for its levels. A defect that is positive at mid-gap acts as a donor, and one that is negative as an acceptor, while a neutral one may still be a deep trap. There two charges are given where a level lies within 0.1 eV, and a neutral defect's spread carrier counts as given up. The screening length is 2π times the in-plane polarisability. One-electron levels are Kohn–Sham eigenvalues above that method's valence band, aligned by the far atoms with no charge correction. They're among the ten bands on either side of the last filled one, less those that spread over the cell. Without spin or spin–orbit coupling each holds two electrons. HSE06's solid reservoirs have r²SCAN+rVV10's cells, which are scaled to its own minimum unless they hold layers, chains or molecules. In a limit that is rich in one of the host's elements, the monolayer sets the other's, and no further compound is considered. A method in which the monolayer is unstable against its elements has no such limits. Heights count from the bent sheet, and nearest atoms are in Å from the defect's middle, with z along the normal. Moments are Hirshfeld's. A small v is a vacancy.", "notes": ["Nb_Mo–v_S(+1) has another spin within 0.05 eV in HSE06, so its spin is undecided.", "Nb_Mo–v_S(+1) has opposed moments in HSE06, which favours them, so it may be a broken-symmetry stand-in for the true spin state. Its largest moment is 0.3 μB there, and 0.2 in r²SCAN+rVV10.", "At the charge +2, r²SCAN+rVV10 didn't hold a further hole at the defect.", "In HSE06 the level to the charge -2 lies well inside the conduction band, and isn't listed."], "host_values": {"vacuum": "Energies count from the mean of the two faces' vacuum levels. In HSE06 that of the S face, at positive z, lies 0.78 eV above the Se face's.", "lattice_constants_Å": {"HSE06": [3.215], "r²SCAN+rVV10": [3.237], "rev-vdW-DF2": [3.236]}, "bonds_in_HSE06_Å": {"Mo–S": [2.4], "Mo–Se": [2.5]}, "band_gap_eV": {"HSE06": 2.1, "screened hybrid": 2.59, "r²SCAN+rVV10": 1.67, "rev-vdW-DF2": 1.61, "r²SCAN+rVV10 with spin–orbit coupling": 1.6, "G₀W₀ from r²SCAN, on HSE06's structure": 2.33}, "valence_band_from_the_vacuum_eV": {"HSE06": -6.07, "screened hybrid": -6.33, "r²SCAN+rVV10": -5.88, "rev-vdW-DF2": -5.86, "r²SCAN+rVV10 with spin–orbit coupling": -5.82}, "static_screening_length_in_r²SCAN+rVV10_Å": 46.3, "formation_energy_eV_per_formula_unit": {"HSE06": -2.58, "r²SCAN+rVV10": -2.38, "rev-vdW-DF2": -2.23}}, "formation_energy_when_neutral_eV": {"from bcc Nb, bcc Mo and α-S": {"HSE06": 2.34, "r²SCAN+rVV10": 2.45, "rev-vdW-DF2": 2.52}}, "energy_to_part_it_into_its_two_neutral_defects_eV": {"HSE06": 0.37, "r²SCAN+rVV10": 0.28, "rev-vdW-DF2": 0.24}, "charge_with_the_Fermi_level_at_mid_gap": {"HSE06": "-1", "screened hybrid": "-1", "r²SCAN+rVV10": "0 or -1", "rev-vdW-DF2": "-1"}, "charges_stable_within_the_gap": {"HSE06": [0, -1], "screened hybrid": [1, 0, -1]}, "charge_transition_levels": [{"transition": "(+1/0)", "from_the_vacuum_eV": {"HSE06": -6.2, "screened hybrid": -6.17, "r²SCAN+rVV10": -6.1, "rev-vdW-DF2": -6.1, "r²SCAN+rVV10 with spin–orbit coupling": -6.09}, "above_the_valence_band_eV": {"HSE06": -0.13, "screened hybrid": 0.16, "r²SCAN+rVV10": -0.22, "rev-vdW-DF2": -0.24, "r²SCAN+rVV10 with spin–orbit coupling": -0.27}, "below_the_conduction_band_eV": {"HSE06": 2.24, "screened hybrid": 2.43, "r²SCAN+rVV10": 1.89, "rev-vdW-DF2": 1.85, "r²SCAN+rVV10 with spin–orbit coupling": 1.87}}, {"transition": "(0/-1)", "from_the_vacuum_eV": {"HSE06": -5.13, "screened hybrid": -5.16, "r²SCAN+rVV10": -5.14, "rev-vdW-DF2": -5.22, "r²SCAN+rVV10 with spin–orbit coupling": -5.14}, "above_the_valence_band_eV": {"HSE06": 0.93, "screened hybrid": 1.17, "r²SCAN+rVV10": 0.74, "rev-vdW-DF2": 0.64, "r²SCAN+rVV10 with spin–orbit coupling": 0.68}, "below_the_conduction_band_eV": {"HSE06": 1.17, "screened hybrid": 1.42, "r²SCAN+rVV10": 0.93, "rev-vdW-DF2": 0.97, "r²SCAN+rVV10 with spin–orbit coupling": 0.92}}], "agreement_of_the_methods": "HSE06, r²SCAN+rVV10 and rev-vdW-DF2 agree on the sign of the formation energy from the elements, and span 0.18 eV, or 7% of the largest. HSE06, screened hybrid, r²SCAN+rVV10 and rev-vdW-DF2 agree on its charge at mid-gap, though a level lies close to there. From the vacuum, the 4 functionals' (+1/0) levels span 0.10 eV, or 5% of HSE06's gap. From the vacuum, the 4 functionals' (0/-1) levels span 0.09 eV, or 4% of HSE06's gap.", "states": [{"charge": 1, "method": "HSE06", "net_spin_μB": 0, "structure": "One Nb lies 0.05 Å sideways from a site of Mo, with 2 S at 2.42 Å, 3 Se at 2.52 and 2.55 (×2) Å and 6 Mo at 3.21 (×4) and 3.31 (×2) Å. A site of S is empty, and around it Mo–Mo is 3.25 Å, against 3.21 Å in the perfect sheet. The two sites are 2.39 Å apart.", "largest_moments_μB": ["Mo 0.29", "Mo 0.29", "Mo -0.22", "Mo -0.22", "Mo -0.06", "Mo -0.06", "Nb -0.06"], "Bader_charges_e": ["Nb +1.48"], "one_electron_levels_in_the_gap_eV": {"HSE06": ["0.70: up, empty, 57% on Mo, 20% on S, 14% on Nb, 9% on Se", "1.84: up, empty, 68% on Mo, 14% on S, 14% on Se", "2.09: up, empty, 59% on Mo, 15% on Se, 14% on Nb, 13% on S", "0.46: down, empty, 56% on Mo, 22% on S, 11% on Nb, 11% on Se", "1.48: down, empty, 67% on Mo, 14% on S, 14% on Se", "1.96: down, empty, 44% on Mo, 24% on Nb, 16% on S, 16% on Se"], "r²SCAN+rVV10 with spin–orbit coupling": ["0.08: empty", "0.31: empty", "1.05: empty", "1.26: empty", "1.49: empty", "1.57: empty"]}, "charge_correction_eV": 0.73, "nearest_atoms": ["Nb 0.00 -0.90 0.09", "S 1.63 -1.87 1.60", "S -1.63 -1.87 1.60", "Mo -1.62 1.85 0.03", "Mo 1.62 1.85 0.03", "Se 1.61 -1.90 -1.60", "Se -1.61 -1.90 -1.60", "Se 0.00 0.94 -1.63", "S -3.17 0.92 1.57", "S 3.17 0.92 1.57", "S -1.59 3.65 1.56", "S 1.59 3.65 1.56", "Mo 3.21 -0.93 0.07", "Mo -3.21 -0.93 0.07", "Mo 1.66 -3.76 0.12", "Mo -1.66 -3.76 0.12"], "next_states_found": [{"higher_by_eV": {"HSE06": 0.03}, "net_spin_μB": 2, "structure": "One Nb lies 0.07 Å sideways from a site of Mo, with 2 S at 2.43 Å, 3 Se at 2.51 and 2.54 (×2) Å and 6 Mo at 3.18 (×2), 3.21 (×2) and 3.32 (×2) Å. A site of S is empty, and around it Mo–Mo is 3.23 Å, against 3.21 Å in the perfect sheet. The two sites are 2.39 Å apart."}]}, {"charge": 0, "method": "HSE06", "net_spin_μB": 1, "structure": "One Nb lies on a site of Mo, with 2 S at 2.42 Å, 3 Se at 2.53 Å and 6 Mo at 3.21 (×4) and 3.25 (×2) Å. A site of S is empty, and around it Mo–Mo is 3.24 Å, against 3.21 Å in the perfect sheet. The two sites are 2.39 Å apart.", "largest_moments_μB": ["Mo 0.31", "Mo 0.31", "Nb 0.13"], "Bader_charges_e": ["Nb +1.49"], "one_electron_levels_in_the_gap_eV": {"HSE06": ["0.04: up, filled, 61% on Mo, 24% on S, 10% on Se, 5% on Nb", "1.50: up, empty, 68% on Mo, 14% on S, 14% on Se", "1.99: up, empty, 43% on Mo, 24% on Nb, 17% on Se, 15% on S", "0.89: down, empty, 59% on Mo, 19% on S, 13% on Nb, 10% on Se", "1.97: down, empty, 70% on Mo, 14% on Se, 13% on S"], "r²SCAN+rVV10 with spin–orbit coupling": ["0.42: empty", "1.05: empty", "1.37: empty", "1.51: empty"]}, "nearest_atoms": ["Nb 0.00 -0.93 0.05", "S 1.62 -1.84 1.59", "S -1.62 -1.84 1.59", "Mo -1.62 1.89 0.02", "Mo 1.62 1.89 0.02", "Se 0.00 0.96 -1.63", "Se 1.62 -1.88 -1.65", "Se -1.62 -1.88 -1.65", "S 3.16 0.94 1.56", "S -3.16 0.94 1.56", "S -1.58 3.68 1.57", "S 1.59 3.68 1.57", "Mo -3.21 -0.90 0.06", "Mo 3.21 -0.90 0.06", "Mo -1.62 -3.71 0.08", "Mo 1.62 -3.71 0.08"]}, {"charge": -1, "method": "HSE06", "net_spin_μB": 0, "structure": "One Nb lies 0.06 Å sideways from a site of Mo, with 2 S at 2.43 Å, 3 Se at 2.53 Å and 6 Mo at 3.14 (×2), 3.21 (×2) and 3.27 (×2) Å. A site of S is empty, and around it Mo–Mo is 3.11 Å, against 3.21 Å in the perfect sheet. The two sites are 2.40 Å apart.", "Bader_charges_e": ["Nb +1.47"], "one_electron_levels_in_the_gap_eV": {"HSE06": ["0.35: filled, 59% on Mo, 23% on S, 9% on Nb, 8% on Se", "2.01: empty, 70% on Mo, 13% on S, 13% on Se"], "r²SCAN+rVV10 with spin–orbit coupling": ["0.28 (×2): filled", "1.48 (×2): empty"]}, "charge_correction_eV": 0.74, "nearest_atoms": ["Nb 0.00 -0.90 0.01", "S -1.61 -1.84 1.57", "S 1.61 -1.84 1.57", "Mo -1.56 1.83 -0.04", "Mo 1.56 1.83 -0.04", "Se 0.00 0.92 -1.75", "Se 1.61 -1.91 -1.67", "Se -1.61 -1.91 -1.67", "S 3.11 0.91 1.53", "S -3.11 0.91 1.53", "S -1.55 3.62 1.53", "S 1.55 3.62 1.53", "Mo -3.20 -0.94 0.03", "Mo 3.21 -0.94 0.03", "Mo 1.61 -3.74 0.07", "Mo -1.61 -3.74 0.07"]}], "run_times": ["r²SCAN+rVV10 single point in our DFT code (48 atoms): 18 s on 4 vCPUs (AMD EPYC).", "r²SCAN+rVV10 rough relaxations of the search, up to eight in turn, in our DFT code, 15 runs (47 atoms): 61 to 2,184 s each on 4 vCPUs (AMD EPYC 9755).", "relaxations with a learned potential, and not DFT (47 atoms): 4 s on one shared H100.", "r²SCAN+rVV10 single point in our DFT code, 6 runs (107 to 108 atoms): 32 to 175 s each on 16 vCPUs (AMD EPYC, AMD EPYC 9755).", "r²SCAN+rVV10 relaxation in our DFT code, 8 runs (107 atoms): 100 to 304 s each on 16 vCPUs (AMD EPYC 9755).", "HSE06 single point in our DFT code (108 atoms): 18 s on one H200.", "HSE06 relaxation in our DFT code, 6 runs (107 atoms): 13 to 25 s each on one H100.", "HSE06 search for a lower electronic state in our DFT code, 4 runs (107 atoms): 34 to 60 s each on one H100.", "r²SCAN+rVV10 search for a lower electronic state in our DFT code, 4 runs (107 atoms): 392 to 1,394 s each on 16 vCPUs (AMD EPYC 9755).", "screened hybrid single point in our DFT code (108 atoms): 24 s on one H200.", "screened hybrid single point with a search for a lower electronic state in our DFT code, 4 runs (107 atoms): 37 to 96 s each on one H100.", "rev-vdW-DF2 single point in our DFT code (108 atoms): 30 s on 16 vCPUs (AMD EPYC).", "rev-vdW-DF2 relaxation with a search for a lower electronic state in our DFT code, 4 runs (107 atoms): 87 to 389 s each on 16 vCPUs (AMD EPYC 9755).", "r²SCAN+rVV10 spin–orbit single point in our DFT code (108 atoms): 14 s on one H200.", "r²SCAN+rVV10 spin–orbit single point with a search for a lower electronic state in our DFT code, 4 runs (107 atoms): 18 to 47 s each on one H100."]}